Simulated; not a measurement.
{"formula": "Sr2ScSbO6", "space_group": "P2_1/c", "property": "point defect", "of": {"defect": "O vacancy", "site": ["O", "4e", 0.3098, 0.2333, 0.0297]}, "method": {"name": "DD-RSH-CAM supercell at one k-point, with the atoms held where r²SCAN left them after a search in PBEsol, and corrected for its size", "program": "Our DFT code for the hybrid's energies, with VASP 6.6.1 for the search and the defect's orbitals, our DFT code for the band gap and the permittivities, and pydefect 0.10.1 for the correction", "known_error": "Seven anion vacancies' levels were 0.2 eV from measured ones on average. Those checks against measurement, and any on this hybrid's levels in the notes, took its energies from VASP, and weren't repeated with our DFT code's, which are used here."}, "notes": ["Charges from +2 to 0 were calculated, in a supercell of 80 atoms whose images lie 11.4 Å apart. There, at one mean-value k-point, away from Γ, VASP relaxed nine defect structures with PBEsol, and then, with r²SCAN, the best at each charge that the defect held. A relaxation stops, often at its first step in the second functional, once it is predicted to gain under 4 meV more in the first or 8 meV in the second, and that gain is counted. One that runs out of steps may have up to 50 meV left. The size correction (after Kumagai and Oba) uses a static permittivity of 18 to 21 by axis. Of three sites it is on the one that is lowest at a charge of +2, by 0.01 and 0.01 eV in PBEsol. Its other charges were started only there, and on another site its levels may differ.", "The remaining notes are on the crystal's structure and ground state.", "The gap in r²SCAN is typically 20 to 30% too narrow, by our tests."], "caution": "Some of these results are doubtful; see the notes after them.", "values": {"host_band_gap_eV": 7.33, "stable_charges": [2, 1, 0], "further_charges_may_be_stable": true, "transition_levels": [{"charges": "+2/+1", "above_valence_band_eV": 3.7, "below_conduction_band_eV": 3.63}, {"charges": "+1/0", "above_valence_band_eV": 3.71, "below_conduction_band_eV": 3.62}]}, "structure": {"cell": {"a": 5.7, "b": 5.689, "c": 9.848, "beta": 125.3}, "sites": [["Sr", "4e", 0.254, 0.0167, 0.7503], ["Sc", "2a", 0, 0, 0], ["Sb", "2d", 0.5, 0, 0.5], ["O", "4e", 0.2001, 0.0074, 0.2568], ["O", "4e", 0.2641, 0.7212, 0.0296], ["O", "4e", 0.3098, 0.2333, 0.0297]], "relaxed_in": "r²SCAN", "starting_structure": "a calculated one from the Materials Project"}, "ground_state": {"method": "r²SCAN", "program": "our DFT code", "energy_above_hull_meV_per_atom": 0, "magnetic_order": "none"}, "notes_on_the_results": {"notes": ["VASP then ran DD-RSH-CAM on three of the defect's structures and on the perfect cell, with the atoms held. Those are the states that were stable in r²SCAN or might become so, and the hybrid hasn't tested any other charge. The valence-band top is the perfect cell's highest level, moved by r²SCAN's step from its k-point to the true top, and the gap of 7.3 eV is DD-RSH-CAM's by our DFT code. These values leave out spin–orbit coupling, which hardly changes the ground state's gap. DD-RSH-CAM's share of exact exchange falls from 100% at short range to 26% at long range, which is the inverse of the crystal's electronic permittivity, and is half way between at 0.3 Å. Our DFT code then ran each of VASP's DD-RSH-CAM supercells again, with its own PAW files, starting from VASP's spins, and sought no other spin. The hybrid's energies and forces, the potentials for its size corrections and the perfect cell's levels are all our DFT code's. VASP's runs give only the shapes and heights of the defect's orbitals, which decide whether a state counts, and the atoms' shares of the spin.", "As the Fermi level rises through the gap, the defect's charge goes from +2 to +1, then 0. (+2/+1) lies 3.70 eV above the valence-band top and 3.63 eV below the conduction-band bottom. (+1/0) lies 3.71 eV above the valence-band top and 3.62 eV below the conduction-band bottom. No negative state was found to be stable in the gap.", "Counting from the valence-band top, the study from r²SCAN's energies, in HSE06's gap of 5.7 eV, has (+2/+1) at 2.59 eV; (+1/0) at 2.63 eV. That puts (+2/+1) 3.11 eV and (+1/0) 3.08 eV below HSE06's conduction-band bottom.", "At a charge of +2, its nearest Sb (at first 1.98 Å away) moves about 0.15 Å outwards, and its nearest Sc (at first 2.09 Å away) moves about 0.2 Å outwards. At a charge of +1, with one unpaired electron and 87% of the atoms' spin on one Sb and four O, its nearest Sb (at first 1.98 Å away) moves by under 0.05 Å on average, and its nearest Sc (at first 2.09 Å away) moves about 0.15 Å outwards. At a charge of 0, its nearest Sb (at first 1.98 Å away) moves about 0.2 Å inwards, and its nearest Sc (at first 2.09 Å away) moves about 0.1 Å outwards.", "At a charge of 0, DD-RSH-CAM leaves a force of 1.1 eV/Å, net of any in the perfect cell, on an atom, so that state might gain up to some tenths of an eV by relaxing.", "No run was made at a negative charge, since the search stops where PBEsol shows no level of the defect's own for more electrons, so such a state isn't ruled out.", "The charge +1 is stable by only 0.01 eV, which is within this method's error, so it may not be stable at all. In our tests on nine oxides of Zn, Cd or main-group metals, DD-RSH-CAM's gap was always wider than the measured one, by 0.7 eV on average. So this gap may be too wide, and levels may lie nearer one edge or both than is given."]}, "run_times": {"this_property": ["Our DFT code, r²SCAN DFPT permittivity and Born charges with their ground state (20 atoms, 36 k-points, further k-points of its own for the field's response): 17 s on 16 vCPUs (AMD EPYC).", "Our DFT code, RPA@r²SCAN dielectric matrix at one q-point with its ground state (20 atoms, 2 k-points, 1,087 empty bands, 150 eV screening cutoff): 34 s on 16 vCPUs (Intel Xeon).", "Our DFT code, DD-RSH-CAM single point (20 atoms, 24 k-points): 85 s on 16 vCPUs (Intel Xeon).", "Our DFT code, DD-RSH-CAM's screened stand-in single point with band energies (20 atoms, 24 k-points, bands at 3 k-points): 2.2 min on 16 vCPUs (Intel Xeon).", "Our DFT code, r²SCAN single point (20 atoms, 36 k-points): 11 s on 4 vCPUs (Intel Xeon 6975P-C).", "Our DFT code, HSE06 single point with band energies (20 atoms, 24 k-points, bands at 3 k-points): 95 s on 16 vCPUs (Intel Xeon).", "Our DFT code, r²SCAN single point with band energies (20 atoms, 80 k-points, bands at 4 k-points): 30 s on 4 vCPUs (Intel Xeon).", "Our DFT code, r²SCAN DFPT Γ-point phonons, permittivity and Born charges with their ground state (20 atoms, 36 k-points, further k-points of its own for the field's response): 43 s on 16 vCPUs (AMD EPYC).", "pydefect, finite-size charge corrections, 12 runs: 2 to 4 s each on 4 vCPUs, summing to 32 s.", "Our DFT code, DD-RSH-CAM single point of a supercell, 4 runs (1 k-point): from 3.4 min (79 atoms) to 7.3 min (79 atoms, spin-polarised) on 4 vCPUs (Intel Xeon), summing to 21 min.", "Its runs, timed or not, include those on the perfect crystal, and the semilocal search for the defect's structures."]}}